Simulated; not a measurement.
{"step": "CH3CHCH2* → CH3CCH2* + H*", "face": "θ-CuAl₂(001)", "about": "Part of a network of reactions for the thermal atomic layer deposition of CuAl2 on itself. The slab was cut from the crystal at rev-vdW-DF2's lattice (a = 6.044, c = 4.870 Å), and is 7.1 Å thick, with its lowest 55% of atoms held and Al outermost. In rev-vdW-DF2 it had the lowest surface energy of 29 endings of 9 low-index faces that aren't polar, each in its smallest cell, at chemical potentials midway between those of the film's equilibria with its two neighbouring solids. In rev-vdW-DF2's tests of this slab with Cl, CO and an adatom, a finer k-mesh than the energies' moved an energy of adsorption by up to 0.07 eV (5.8%), a wider cell (where the site was the same) by 0.02 eV (1.8%), and more held layers by 0.10 eV (8.0%), where the percentages are of those energies' mean size. The film is taken to be this form of the crystal, though it may grow in another, or be amorphous.", "method": "Plane-wave PAW DFT in our DFT code. rev-vdW-DF2 made the structures and vibrations, from starts that learned potentials proposed, and r²SCAN+rVV10, optB88-vdW and RPBE are single points on those structures. optB88-vdW is close kin to rev-vdW-DF2, so their agreement shows little, and RPBE has no dispersion, so it binds large fragments too weakly. A star marks what is adsorbed. Each fragment is alone in its cell on a clean face, where a film that grows is crowded and rough. Energies are electronic, with no zero-point energy unless they say so. The slab is Al64Cu24, with its lowest 48 atoms held, in a cell of 1.46 nm² by 25 Å, with a dipole correction. Its k-mesh is 3×3 for structures and 3×3 for energies, which are extrapolated from a Gaussian smearing of 0.2 eV. Each energy had a search for lower electronic states. rev-vdW-DF2's also tested for a magnet, and the other methods have spin only where it found one. Wavenumbers are with the slab held still, so by the reduced mass the stretch of a bond to one of its atoms is too low, by up to about half where that atom is much the lighter. Reactants and products are each at their lowest found, and apart, from runs that aren't among those timed here. Free molecules and solids were relaxed in rev-vdW-DF2 too, in cells and meshes of their own, and each method has one cutoff for them and the slab. Atoms count as bonded within 1.22 times the sum of their covalent radii plus 0.1 Å, and hollows of different stacking aren't told apart.", "search": "The learned potential PET-MAD began 18 scans and 40 guesses with the bonds half made, and refined the lowest, which it also tried at 24 other places. Another learned potential climbed from 32 copies of the lowest tops. DFT tried 4 of the lowest paths, and a lower one may exist. Moves between sites and conformers are taken to be faster than the step. One calculator jumped between all these structures, which is the likely cause of any warning on its trajectory's energy.", "known_errors": ["Against 15 barriers of small molecules on Ru, Rh, Ir and NiAl, derived from measurements (three are those of functionals that match molecular beams, one of them RPBE), the mean absolute error was 0.41 eV (46% of the mean size) in rev-vdW-DF2, 0.50 (55%) in r²SCAN+rVV10, 0.35 (39%) in optB88-vdW and 0.16 (18%) in RPBE. On average rev-vdW-DF2 put the 7 from the gas 0.56 eV (77%) too low, the 5 splittings on the surface 0.29 eV (31%) too low and the 3 recombinations 0.28 eV (22%) too high. In rev-vdW-DF2, 29 differences between them of over 0.2 eV (0.87 on average) were 58% off, and 86% had the right sign. So rev-vdW-DF2 missed our pass mark (0.2 eV and 25%, with differences under 50% off and 85% right in sign). RPBE met it. Trends between faces are barely tested. No measured case had a halogen, a precursor or a large ligand, or was on Mo or a silicide.", "A random 162 steps were searched again on PET-MAD alone, about three times as hard and from another seed. In rev-vdW-DF2 its top was over 0.1 eV lower (about 14% of a typical barrier) in 24, and that much higher in 11. Only 10 of the lower ones were converged saddles that lead to the products, and those were at most 0.5 eV lower.", "As a test of the program alone, VASP made r²SCAN+rVV10 single points on the same structures for 1099 steps of smaller fragments without spin. Its barriers differed from our DFT code's by a mean 0.004 eV (0.6% of their mean size), and by at most 0.03."], "outcome": "The top is a saddle that was converged on DFT's forces, with a negative curvature along its mode. DFT relaxations from its two sides gave the structures before and after it. Those could stop at 0.05 eV/Å, so either may be a shelf and no true minimum.", "top_above_the_reactants_eV": {"rev-vdW-DF2": 1.26, "r²SCAN+rVV10": 1.39, "optB88-vdW": 1.25, "RPBE": 1.32, "range": "0.14 eV, 11% of their mean size (0.14 eV without RPBE)"}, "top_above_the_free_molecule_eV": {"rev-vdW-DF2": 0.17, "r²SCAN+rVV10": 0.08, "optB88-vdW": 0.1, "RPBE": 0.87, "range": "0.79 eV, 259% of their mean size (0.09 eV without RPBE)", "signs": "agree"}, "reaction_energy_eV": {"rev-vdW-DF2": 0.14, "r²SCAN+rVV10": 0.31, "optB88-vdW": 0.08, "RPBE": 0.22, "range": "0.23 eV, 123% of their mean size (0.23 eV without RPBE)", "signs": "agree"}, "rates": {"about": "By transition-state theory, at kT/h over the highest in free energy of the top and the two sides, with no tunnelling, diffusion or count of equivalent paths. Where two fragments meet, a constant is per site, and is to be multiplied by both coverages. The adsorbate's atoms vibrate harmonically on a rigid slab, with imaginary modes and those under 50 cm⁻¹ raised to that, which understates the entropy of what is loosely bound.", "°C": [200, 300, 400], "forward": {"rev-vdW-DF2_zero_point_change_to_the_top_eV": -0.16, "rev-vdW-DF2_prefactor_over_the_top_at_300_°C_per_s": "6.3e+12", "log10_rate_constant_per_s": {"rev-vdW-DF2": [1.0, 3.2, 4.7], "r²SCAN+rVV10": [-0.4, 2.0, 3.7], "optB88-vdW": [1.1, 3.2, 4.7], "RPBE": [0.4, 2.6, 4.2], "range": [1.5, 1.2, 1.0], "range_without_RPBE": [1.5, 1.2, 1.0]}}, "backward": {"rev-vdW-DF2_zero_point_change_to_the_top_eV": -0.01, "rev-vdW-DF2_prefactor_over_the_top_at_300_°C_per_s": "1.2e+13", "log10_rate_constant_per_s": {"rev-vdW-DF2": [1.1, 3.2, 4.7], "r²SCAN+rVV10": [1.5, 3.6, 5.0], "optB88-vdW": [0.6, 2.8, 4.3], "RPBE": [1.4, 3.5, 4.9], "range": [0.9, 0.8, 0.7], "range_without_RPBE": [0.9, 0.8, 0.7]}}, "from_the_gas": {"about": "Of an ideal gas that is trapped at every collision, and then either leaves or takes this step, on 15 sites a nm².", "collisions_per_site_and_s_at_10_Pa": [12000.0, 11000.0, 10000.0], "log10_chance_per_collision": {"rev-vdW-DF2": [-5.3, -5.1, -4.9], "r²SCAN+rVV10": [-4.4, -4.3, -4.3], "optB88-vdW": [-4.5, -4.5, -4.4], "RPBE": [-12.8, -11.3, -10.2], "range": [8.4, 7.0, 5.9], "range_without_RPBE": [0.9, 0.8, 0.6]}}}, "in_rev-vdW-DF2": {"apart": {"CH3CHCH2*": "C to 1 Al (×2)", "CH3CCH2*": "C to 1 Al; C to 2 Al", "H*": "H to 1 Al"}, "along_the_path": {"before": {"eV_against_the_top_on_the_structures_mesh": -1.04, "parting_C4–H5_Å": 1.11, "bonded": "C to 1 Al (×2)"}, "top": {"eV_against_the_top_on_the_structures_mesh": 0.0, "parting_C4–H5_Å": 1.87, "bonded": "C to 1 Al (×2); H to 1 Al"}, "after": {"eV_against_the_top_on_the_structures_mesh": -0.41, "parting_C4–H5_Å": 2.61, "bonded": "C to 1 Al; H to 2 Al"}}, "at_the_top": {"bonds_to_the_slab_Å": {"C1–Al(s)": [2.24], "C4–Al(s)": [2.02], "H5–Al(s)": [1.65]}, "own_bonds_Å": {"C1–H2": 1.1, "C1–H3": 1.1, "C1–C4": 1.4, "C4–C6": 1.5, "C6–H7": 1.11, "C6–H8": 1.1, "C6–H9": 1.1}, "bader_charge_e": -1.61, "bader_charges_e": {"C1": -0.44, "H2": 0.01, "H3": 0.01, "C4": -0.57, "H5": -0.68, "C6": 0.02, "H7": 0.03, "H8": -0.0, "H9": 0.01}, "work_function_eV": {"clean": 4.06, "with_it": 3.82}, "largest_move_of_a_slab_atom_Å": 0.66, "wavenumbers_cm-1": "154i 108 117 191 222 241 336 489 495 555 703 819 901 966 984 1148 1261 1337 1404 1414 1426 1515 2898 2900 2953 2980 2993", "structure_Å": "C1 0.00 0.00 2.29; H2 -0.08 1.06 1.99; H3 0.66 -0.16 3.15; C4 -1.15 -0.78 2.14; H5 -0.81 -2.17 0.94; C6 -1.50 -1.78 3.20; H7 -2.12 -1.25 3.96; H8 -2.10 -2.62 2.83; H9 -0.62 -2.17 3.73; Al(s) 1.08 0.00 0.32; Al(s) -2.10 -0.67 0.37; Al(s) 0.07 -3.00 -0.19"}}, "notes": ["No barrier was sought between the gas and its adsorbed state."], "run_times": ["a search for a fragment's poses with the learned potential PET-MAD (97 atoms): 343 s on 16 vCPUs (AMD EPYC).", "a search for a step's saddles with the learned potential PET-MAD (97 atoms): 999 s on 16 vCPUs (Intel Xeon).", "rev-vdW-DF2 search for a saddle and its ends in our DFT code, with the learned potential PET-MAD choosing the steps, 2 runs (97 atoms): 680 to 1,878 s each on 16 vCPUs (AMD EPYC).", "rev-vdW-DF2 relaxation of a slab in our DFT code (88 atoms): 45 s on 16 vCPUs (AMD EPYC).", "rev-vdW-DF2 single point on a slab in our DFT code, with a search for lower electronic states, 3 runs (88 to 97 atoms): 29 to 243 s each on 16 vCPUs (AMD EPYC).", "r²SCAN+rVV10 single point on a slab in our DFT code, with a search for lower electronic states, 2 runs (88 to 97 atoms): 112 to 120 s each on 16 vCPUs (AMD EPYC).", "optB88-vdW single point on a slab in our DFT code, with a search for lower electronic states, 2 runs (88 to 97 atoms): 32 to 45 s each on 16 vCPUs (AMD EPYC).", "RPBE single point on a slab in our DFT code, with a search for lower electronic states, 2 runs (88 to 97 atoms): 34 to 42 s each on 16 vCPUs (AMD EPYC).", "searches for saddles and their ends with a learned potential, and not DFT (97 atoms): 21 s on one shared H100.", "rev-vdW-DF2 force constants of an adsorbate by finite differences in our DFT code, 2 runs (97 atoms): 555 to 789 s each on 16 vCPUs (AMD EPYC)."]}